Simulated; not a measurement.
{"material": "NiAl(110) on LaAlO₃(10−10) (rhombohedral perovskite structure)", "family": "metal films on oxides and halides", "design": {"metal": "NiAl(110)", "substrate": "LaAlO3(10-10)"}, "interface": "NiAl(110) on LaAlO₃(10−10) (rhombohedral perovskite structure)", "metal_structure": "caesium chloride", "model": "A clean film on a clean face, at 0 K. It is strained to a common cell with at least six of its atoms to a layer, and never to a smaller one or a multiple of that, even where the two lattices match, so it usually meets the face at many different sites. The work of adhesion is the work to part them, or twice the metal's surface energy if that is less. The contact angle follows from it by the Young–Dupré equation.", "method": "r²SCAN+rVV10 with PAW at 450 eV, in the DFT code. The learned potential PET-MAD searched for the face's reconstruction and the film's placing, and DFT relaxed the lowest that it found, with the ceramic's lower half held and the film's outer layers rigid. There is no dipole correction. Each material's crystal and surface energy, and an insulator's band edges, were calculated once beforehand, and aren't among this design's timed runs.", "check_against_measurements": {"summary": "The work of adhesion was compared with published wetting, mostly read at second hand (Harding 1970, Ogino 1973, Li 1992, Gladkikh 2015, and others). Nearly all is of liquid drops, whose works were divided by 0.78, the median ratio of the liquids' measured tensions to the calculated surface energies. On 46 pairs, changes were 0.73 J/m² off, against 0.84 for predicting none, but changes of substrate alone were no better than predicting none, and Fe, Co and Ni on silica came out about 1 J/m² too low. So the least change is supported only for a change of metal. A single contact angle, fitted to all pairs, does better, at 0.60. Pairs that reacted in the laboratory were left out, though some are allowed here, such as Ti on MgO. The angle was not scored, and the height and the barrier are unchecked. Three pairs that were found later, on Y₂O₃ and BaTiO₃, were missed by 0.4 to 0.6 J/m², and leave those figures nearly as they are. Only 16 of the listed crystals were compared, so the rest are unchecked, as are films of Sb, Bi and compounds.", "properties": {"work of adhesion": {"bar": "missed, with an error in a change of 0.73 J/m² where at most 0.45 was allowed, and 73% of signs right where 80% were needed", "least_change_taken_as_resolved": "0.8 J/m²"}}, "failed": {"a work of adhesion's change between two substrates": "an error in a change of 0.68 J/m², against a bar of 0.45 and 0.60 for predicting no change"}}, "warnings": ["To fit the cell, the film is strained by over 7% in one direction, far more than a thick film would hold. The work to part is that strained film's, while the metal's surface energy, which sets the contact angle and caps the work of adhesion, is the unstrained one.", "The film is perfectly ordered, and none of its elements is let gather at a face. Its contact angle is only formal."], "work_of_adhesion_J_per_m2": 0.92, "work_to_part_J_per_m2": 0.92, "work_to_part_before_sides_relax_J_per_m2": 1.33, "work_to_part_by_PET_MAD_J_per_m2": 0.64, "given_back_as_sides_relax_J_per_m2": {"film": 0.08, "ceramic": 0.33}, "contact_angle_degrees": 123, "metal_surface_energy_J_per_m2": 2.0, "ceramic_surface_energy_mean_of_both_faces_J_per_m2": 1.86, "first_layer_above_highest_ceramic_atom_angstrom": 1.74, "first_layer_to_nearest_ceramic_atom": {"Al–O": {"least_angstrom": 1.85, "mean_angstrom": 2.9, "film_atoms": 6, "film_atoms_near_the_least": 2, "near_means_within_angstrom": 0.35}, "Al–La": {"least_angstrom": 3.18, "mean_angstrom": 3.78, "film_atoms": 6, "film_atoms_near_the_least": 2, "near_means_within_angstrom": 0.35}, "Al–Al": {"least_angstrom": 3.06, "mean_angstrom": 3.9, "film_atoms": 6, "film_atoms_near_the_least": 2, "near_means_within_angstrom": 0.35}, "Ni–O": {"least_angstrom": 2.31, "mean_angstrom": 3.08, "film_atoms": 6, "film_atoms_near_the_least": 1, "near_means_within_angstrom": 0.35}, "Ni–La": {"least_angstrom": 3.16, "mean_angstrom": 3.81, "film_atoms": 6, "film_atoms_near_the_least": 2, "near_means_within_angstrom": 0.35}, "Ni–Al": {"least_angstrom": 3.47, "mean_angstrom": 4.04, "film_atoms": 6, "film_atoms_near_the_least": 2, "near_means_within_angstrom": 0.35}}, "in_the_top_angstrom_of_a_cell_of_the_bare_face": "2 O and 2 La", "area_angstrom2": 70.0, "film_principal_strains": [0.0788, -0.0632], "angle_as_laid_between_film_shortest_in_plane_bond_and_face_shortest_repeat_degrees": 58.4, "k_mesh": [5, 2, 1], "electron_barrier_with_HSE06_edges_eV": 1.48, "ceramic_HSE06_gap_on_its_mesh_eV": 5.29, "barrier_range_over_the_middle_atoms_eV": 0.6, "barrier_definition": "The bulk's HSE06 conduction edge, lined up on the electrostatic potential at the slab's middle atoms, less the slab's r²SCAN+rVV10 Fermi level. The range is the span of those atoms' line-ups. That span is between single sites of a thin, relaxed slab, and isn't the mean's error. In 173 test designs the innermost atoms alone moved the mean by at most about 0.25 eV.", "bulk_HSE06_and_r2SCAN_edges_seconds_on_16_CPUs": 36, "crystals": ["LaAlO₃ is indexed in R-3c, with a = 5.353 Å, c = 13.077 Å, as DFT relaxed it. It started from the Crystallography Open Database's entry 1521190, which PET-MAD relaxed first.", "NiAl is indexed in Pm-3m, with a = 2.857 Å, as DFT relaxed it. It started from the Crystallography Open Database's entry 9008802, which PET-MAD relaxed first."], "structure_relaxed_by_PET_MAD": {"cell_angstrom": [[-2.028, 4.954, 0.0], [-12.102, -4.954, 0.0], [0.0, 0.0, 28.903]], "elements": ["O", "O", "O", "La", "La", "Al", "Al", "O", "O", "O", "O", "O", "O", "La", "La", "Al", "Al", "O", "O", "O", "O", "O", "O", "La", "La", "Al", "Al", "O", "O", "O", "O", "O", "O", "La", "La", "Al", "Al", "O", "O", "O", "O", "O", "O", "La", "La", "Al", "Al", "O", "O", "O", "O", "O", "O", "La", "La", "Al", "Al", "O", "O", "O", "Al", "Al", "Al", "Al", "Al", "Al", "Ni", "Ni", "Ni", "Ni", "Ni", "Ni", "Al", "Al", "Al", "Al", "Al", "Al", "Ni", "Ni", "Ni", "Ni", "Ni", "Ni", "Al", "Al", "Al", "Al", "Al", "Al", "Ni", "Ni", "Ni", "Ni", "Ni", "Ni", "Al", "Al", "Al", "Al", "Al", "Al", "Ni", "Ni", "Ni", "Ni", "Ni", "Ni"], "positions_angstrom": [[-9.143, -3.412, 5.501], [-4.887, 3.45, 5.5], [-2.165, 1.704, 6.619], [-9.204, 1.975, 6.414], [-1.154, -0.43, 6.414], [-4.099, -1.662, 6.667], [-12.167, 0.79, 6.666], [-8.427, -0.256, 6.62], [-12.676, -0.862, 6.94], [-5.618, -0.837, 6.94], [-6.52, 1.701, 7.312], [-11.534, -3.302, 7.31], [-11.018, 1.032, 8.05], [-4.028, 1.285, 8.011], [-10.05, -1.262, 8.011], [-1.026, 2.49, 7.869], [-7.066, -0.016, 7.87], [-3.108, -1.03, 8.05], [-7.554, -1.738, 8.636], [-2.582, 3.373, 8.636], [-1.46, 0.888, 8.992], [-8.498, 0.82, 8.993], [-5.961, 0.223, 9.473], [-11.146, -4.558, 9.594], [-7.12, 2.866, 9.595], [-10.082, 1.654, 9.596], [-2.006, -0.817, 9.596], [-12.173, -1.861, 9.473], [-4.518, 2.408, 10.194], [-9.612, -2.408, 10.194], [-10.565, 0.061, 10.484], [-3.481, -0.024, 10.498], [-2.975, 4.364, 11.146], [-8.021, -0.383, 11.036], [-1.93, 2.109, 10.996], [-5.073, 0.801, 11.058], [-11.104, -1.642, 11.061], [-7.151, -2.713, 11.186], [-11.666, -3.331, 11.671], [-6.624, 1.649, 11.683], [-5.56, -0.759, 11.982], [-12.559, -0.85, 11.937], [-10.039, -1.415, 12.694], [-3.06, -1.242, 12.577], [-11.136, 1.2, 12.611], [-14.101, -0.015, 12.729], [-6.062, -2.435, 12.778], [-4.178, 1.337, 12.777], [-8.588, 0.81, 13.411], [-1.574, 0.79, 13.361], [-2.414, 3.324, 13.562], [-7.48, -1.578, 13.691], [-6.708, 2.785, 14.022], [-12.068, -2.146, 14.232], [-6.037, 0.536, 14.244], [-9.0, -0.783, 14.051], [-2.917, 1.724, 13.983], [-10.924, -4.212, 13.986], [-3.693, 1.446, 15.506], [-10.262, -0.938, 15.248], [-7.859, 3.063, 17.2], [-3.752, 4.679, 17.28], [-11.949, 1.377, 17.282], [-8.951, 5.51, 17.37], [-4.828, 7.15, 16.985], [-12.815, 3.92, 17.016], [-10.339, 3.431, 17.382], [-6.384, 5.089, 17.278], [-2.332, 6.8, 17.288], [-9.384, 1.049, 17.389], [-5.383, 2.659, 17.358], [-1.267, 4.225, 17.292], [-9.932, 2.206, 19.362], [-5.888, 3.871, 19.305], [-1.851, 5.501, 19.297], [-10.928, 4.688, 19.324], [-6.911, 6.328, 19.305], [-2.872, 7.98, 19.328], [-8.402, 4.261, 19.388], [-4.392, 5.939, 19.264], [-12.45, 2.643, 19.3], [-7.394, 1.818, 19.378], [-3.363, 3.406, 19.314], [-11.415, 0.119, 19.305], [-7.983, 2.997, 21.382], [-3.949, 4.649, 21.382], [-12.017, 1.346, 21.382], [-8.997, 5.474, 21.382], [-4.963, 7.126, 21.382], [-13.031, 3.823, 21.382], [-10.507, 3.41, 21.382], [-6.473, 5.062, 21.382], [-2.439, 6.713, 21.382], [-9.493, 0.933, 21.382], [-5.459, 2.584, 21.382], [-1.425, 4.236, 21.382], [-10.0, 2.172, 23.403], [-5.966, 3.823, 23.403], [-1.932, 5.474, 23.403], [-11.014, 4.649, 23.403], [-6.98, 6.3, 23.403], [-2.946, 7.951, 23.403], [-8.49, 4.236, 23.403], [-4.456, 5.887, 23.403], [-12.524, 2.584, 23.403], [-7.476, 1.759, 23.403], [-3.442, 3.41, 23.403], [-11.51, 0.107, 23.403]]}, "structure_relaxed_by_DFT": {"cell_angstrom": [[-2.028, 4.954, 0.0], [-12.102, -4.954, 0.0], [0.0, 0.0, 28.903]], "elements": ["O", "O", "O", "La", "La", "Al", "Al", "O", "O", "O", "O", "O", "O", "La", "La", "Al", "Al", "O", "O", "O", "O", "O", "O", "La", "La", "Al", "Al", "O", "O", "O", "O", "O", "O", "La", "La", "Al", "Al", "O", "O", "O", "O", "O", "O", "La", "La", "Al", "Al", "O", "O", "O", "O", "O", "O", "La", "La", "Al", "Al", "O", "O", "O", "Al", "Al", "Al", "Al", "Al", "Al", "Ni", "Ni", "Ni", "Ni", "Ni", "Ni", "Al", "Al", "Al", "Al", "Al", "Al", "Ni", "Ni", "Ni", "Ni", "Ni", "Ni", "Al", "Al", "Al", "Al", "Al", "Al", "Ni", "Ni", "Ni", "Ni", "Ni", "Ni", "Al", "Al", "Al", "Al", "Al", "Al", "Ni", "Ni", "Ni", "Ni", "Ni", "Ni"], "positions_angstrom": [[-9.143, -3.412, 5.501], [-4.887, 3.45, 5.5], [-2.165, 1.704, 6.619], [-9.204, 1.975, 6.414], [-1.154, -0.43, 6.414], [-4.099, -1.662, 6.667], [-12.167, 0.79, 6.666], [-8.427, -0.256, 6.62], [-12.676, -0.862, 6.94], [-5.618, -0.837, 6.94], [-6.52, 1.701, 7.312], [-11.534, -3.302, 7.31], [-11.018, 1.032, 8.05], [-4.028, 1.285, 8.011], [-10.05, -1.262, 8.011], [-1.026, 2.49, 7.869], [-7.066, -0.016, 7.87], [-3.108, -1.03, 8.05], [-7.554, -1.738, 8.636], [-2.582, 3.373, 8.636], [-1.46, 0.888, 8.992], [-8.498, 0.82, 8.993], [-5.961, 0.223, 9.473], [-11.146, -4.558, 9.594], [-7.12, 2.866, 9.595], [-10.082, 1.654, 9.596], [-2.006, -0.817, 9.596], [-12.173, -1.861, 9.473], [-4.518, 2.408, 10.194], [-9.612, -2.408, 10.194], [-10.568, 0.065, 10.493], [-3.477, -0.023, 10.505], [-2.966, 4.359, 11.132], [-8.031, -0.392, 11.066], [-1.947, 2.102, 11.022], [-5.076, 0.803, 11.066], [-11.102, -1.646, 11.071], [-7.149, -2.708, 11.174], [-11.678, -3.344, 11.644], [-6.634, 1.657, 11.658], [-5.567, -0.757, 11.968], [-12.56, -0.854, 11.939], [-10.026, -1.431, 12.68], [-3.057, -1.229, 12.606], [-11.115, 1.19, 12.657], [-14.098, -0.008, 12.709], [-6.059, -2.428, 12.76], [-4.189, 1.339, 12.778], [-8.596, 0.804, 13.383], [-1.589, 0.8, 13.325], [-2.444, 3.333, 13.525], [-7.494, -1.586, 13.652], [-6.709, 2.785, 13.998], [-12.079, -2.166, 14.261], [-6.056, 0.55, 14.28], [-9.003, -0.787, 14.05], [-2.923, 1.735, 13.97], [-10.945, -4.193, 13.968], [-3.655, 1.481, 15.503], [-10.306, -0.898, 15.197], [-7.799, 3.075, 17.159], [-3.694, 4.709, 17.222], [-11.892, 1.407, 17.231], [-8.892, 5.525, 17.354], [-4.792, 7.174, 16.992], [-12.74, 3.955, 16.994], [-10.27, 3.452, 17.359], [-6.336, 5.105, 17.279], [-2.28, 6.824, 17.276], [-9.314, 1.077, 17.36], [-5.33, 2.683, 17.349], [-1.216, 4.265, 17.281], [-9.927, 2.206, 19.331], [-5.866, 3.88, 19.286], [-1.83, 5.511, 19.276], [-10.911, 4.694, 19.288], [-6.89, 6.334, 19.283], [-2.855, 7.989, 19.291], [-8.389, 4.259, 19.358], [-4.366, 5.946, 19.213], [-12.434, 2.653, 19.257], [-7.378, 1.827, 19.351], [-3.34, 3.417, 19.254], [-11.391, 0.13, 19.254], [-8.02, 2.983, 21.348], [-3.986, 4.634, 21.348], [-12.055, 1.331, 21.348], [-9.034, 5.46, 21.348], [-5.0, 7.111, 21.348], [-13.069, 3.808, 21.348], [-10.545, 3.396, 21.348], [-6.51, 5.047, 21.348], [-2.476, 6.698, 21.348], [-9.531, 0.918, 21.348], [-5.496, 2.57, 21.348], [-1.462, 4.221, 21.348], [-10.038, 2.157, 23.368], [-6.004, 3.808, 23.368], [-1.969, 5.46, 23.368], [-11.052, 4.634, 23.368], [-7.018, 6.285, 23.368], [-2.983, 7.937, 23.368], [-8.528, 4.221, 23.368], [-4.493, 5.873, 23.368], [-12.562, 2.57, 23.368], [-7.514, 1.744, 23.368], [-3.479, 3.396, 23.368], [-11.548, 0.093, 23.368]]}, "notes_on_the_results": {"warnings": ["The ceramic's top, from which the height is taken, is at its highest O, and 0.36 Å above the bare face's. Of the atoms in its outer 1 Å, 1 of 2 O has risen by 0.36 Å. The rest have kept their heights within 0.1 Å."]}, "run_times": ["search of a film's placings with PET-MAD (108 atoms): 57 s on 16 vCPUs (Intel Xeon).", "r²SCAN+rVV10 relaxation of a slab, 5 runs (48 to 108 atoms): 56 to 230 s each on 16 vCPUs (AMD EPYC).", "r²SCAN+rVV10 levels of a slab (108 atoms): 61 s on 16 vCPUs (AMD EPYC)."]}